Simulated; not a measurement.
{"formula": "YAu2Al3", "space_group": "P6/mmm", "property": "electric field gradients and quadrupole couplings", "method": {"name": "r²SCAN", "program": "dft", "known_error": "These runs use's own PAW data, which differ from the ground state's."}, "notes": ["The gradients are for atoms at rest. Vzz is the tensor's principal value of largest size. A coupling is the size of eQVzz/h, for the isotope's tabulated quadrupole moment Q (Stone, IAEA, INDC(NDS)-0833, 2021).", "Spin–orbit coupling is left out, which can move the gradients at and beside Au. In our tests it moved some heavy elements' by next to nothing, and Bi's in Bi₂Se₃ by over half."], "caution": "Some of these results are doubtful; see the notes after them.", "structure": {"cell": {"a": 5.494, "c": 4.263}, "sites": [["Y", "1a", 0, 0, 0], ["Au", "2c", "1/3", "2/3", 0], ["Al", "3g", 0.5, 0, 0.5]], "relaxed_in": "r²SCAN", "starting_structure": "a calculated one from the Alexandria database"}, "values": {"sites": {"Y": {"Vzz_1e21_V_per_m2": 3.68, "asymmetry": 0.0}, "Au": {"Vzz_1e21_V_per_m2": -17.7, "asymmetry": 0.0, "Vzz_axis": "along c", "isotope": "197Au", "quadrupole_coupling_size_MHz": 234, "highest_NQR_line_MHz": 117}, "Al": {"Vzz_1e21_V_per_m2": -0.53, "asymmetry": 0.32, "isotope": "27Al", "quadrupole_coupling_size_MHz": 1.89, "highest_NQR_line_MHz": 0.557}}}, "ground_state": {"method": "r²SCAN", "program": "dft", "energy_above_hull_meV_per_atom": 66, "magnetic_order": "none"}, "notes_on_the_results": {"notes": ["By Löwdin's projections in the DFT code, Au's d orbitals hold 9.57 electrons, and dxy + dx²−y² − (dxz + dyz)/2 − dz² is +0.07, with z along the axis of Vzz. These counts move charge from anions to cations, so they compare only between sites with like neighbours, and to about 0.03 electron. A positive imbalance makes Vzz more positive, but uneven p orbitals, which aren't counted, often outweigh it.", "The gradient at Au is less sure than the known error says. Those of linear gold(I) were 11 to 38% too small, and those of square-planar gold(III) up to 1.9 mm/s off, most of all where the measured one is near zero.", "At Y and Al, a coarser mesh of k-points may change the gradient by up to a quarter, or by 0.04 × 10²¹ V/m² where it is small.", "The remaining notes are on the crystal's structure and ground state.", "Another structure of this formula, one from Alexandria in space group C2/m, lies 43 meV per atom below the crystal."]}, "run_times": {"this_property": ["r²SCAN single point with electric field gradients (6 atoms, 4,275 k-points): 20 s on 4 vCPUs (Intel Xeon).", "r²SCAN single point with electric field gradients on a coarser k-mesh as a check (6 atoms, 2,160 k-points): 8 s on 4 vCPUs (AMD EPYC).", "r²SCAN single point (6 atoms, 972 k-points): 14 s on 4 vCPUs (Intel Xeon).", "Together these used 2.8 vCPU-minutes."]}}